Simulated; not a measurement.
{"series": "Wet etching by acetic acid, with 3 further water molecules: Si(OH)₃ bound to another Si through O", "what_changes": "the group that leaves", "about": "These values are gathered from the members' own records, and the series may have further members that aren't given here. A pair of members is compared in the methods that have both. The methods disagree on it if two put it in opposite orders, each by more than any stated margin, and it's otherwise too close to tell if one is within that margin. Signs are counted likewise. A percentage is null where the mean size is within the margin. Agreement between methods doesn't show that they're right.", "quantities": [{"quantity": "the free-energy barrier at 25 °C, in kJ/mol, as the largest rise from the separate reactants, their complex or an intermediate", "methods_and_checks": ["Each cluster is a free molecule, whose name gives the bond that breaks after a dash, or as atoms 1 and 2 of its SMILES, and one step's rate isn't a film's etch rate. The functionals' values are def2-TZVPD single points by PySCF 2.15.1, in SMD water unless another continuum is named, on B3LYP-D4's structures, which a learned potential proposed, and with B3LYP-D4's vibrations. Any CCSD(T) is Psi4 1.11's DLPNO, with MP2's correction to the basis limit and ωB97M-V's solvation. The separate reactants are the cluster alone, and the etchant with its waters, each at 1 mol/L but for water, which is pure. Every method's barrier is along the path whose top is the lowest found by ωB97M-V, though it may start from a minimum beside that path, and every method's highest free energy is on that same path, which needn't be the lowest by the other methods. These calculations missed their check against measurements. ωB97M-V's barriers are 13 kJ/mol (17%) off on average for molecules in water, and order 49 of 53 clearly different pairs rightly, but its differences are about as far off as the measured ones are large. Against films' etch rates it's 27 kJ/mol (30%) off for Si, Ge and their compounds, and 44 (54%) too low for metals' oxides. It orders only 24 of 35 clear pairs of films rightly, and wrongly makes nitride faster than silica in dilute HF, and Ge slower than Si in H₂O₂."], "members": [{"member": "Si(OH)₃–OSiH₃", "note": "Associative.", "ωB97M-V": 79.2, "PBE0-D3(BJ)": 79.9, "r²SCAN-D4": 73.5, "LC-ωPBE-D3(BJ)": 80.1, "ωB97M-V in C-PCM": 88.0}, {"member": "Si(OH)₃–OSi(OH)₃", "note": "Associative.", "ωB97M-V": 72.8, "PBE0-D3(BJ)": 73.2, "r²SCAN-D4": 68.8, "LC-ωPBE-D3(BJ)": 77.2, "ωB97M-V in C-PCM": 71.6}], "agreement": {"margin": 4.0, "all methods": {"on_each_member's_sign": {"agree": 2, "disagree": 0}, "on_each_pair's_order": {"agree": 0, "disagree": 0, "too_close_to_tell": 1}}, "PBE0-D3(BJ) against ωB97M-V": {"on_each_member's_sign": {"agree": 2, "disagree": 0}, "on_each_pair's_order": {"agree": 1, "disagree": 0}, "mean_difference": 0.55, "mean_absolute_difference_as_percent_of_the_mean_size": 0.7, "mean_absolute_difference_in_changes_between_members_as_percent_of_their_mean_size": 4.7}, "r²SCAN-D4 against ωB97M-V": {"on_each_member's_sign": {"agree": 2, "disagree": 0}, "on_each_pair's_order": {"agree": 1, "disagree": 0}, "mean_difference": -4.85, "mean_absolute_difference_as_percent_of_the_mean_size": 6.4, "mean_absolute_difference_in_changes_between_members_as_percent_of_their_mean_size": 26.6}, "LC-ωPBE-D3(BJ) against ωB97M-V": {"on_each_member's_sign": {"agree": 2, "disagree": 0}, "on_each_pair's_order": {"agree": 0, "disagree": 0, "too_close_to_tell": 1}, "mean_difference": 2.65, "mean_absolute_difference_as_percent_of_the_mean_size": 3.5, "mean_absolute_difference_in_changes_between_members_as_percent_of_their_mean_size": 54.7}, "ωB97M-V in C-PCM against ωB97M-V": {"on_each_member's_sign": {"agree": 2, "disagree": 0}, "on_each_pair's_order": {"agree": 1, "disagree": 0}, "mean_difference": 3.8, "mean_absolute_difference_as_percent_of_the_mean_size": 6.6, "mean_absolute_difference_in_changes_between_members_as_percent_of_their_mean_size": 156.2}}}, {"quantity": "the path's highest free energy above the separate reactants at 25 °C, in kJ/mol", "methods_and_checks": ["Each cluster is a free molecule, whose name gives the bond that breaks after a dash, or as atoms 1 and 2 of its SMILES, and one step's rate isn't a film's etch rate. The functionals' values are def2-TZVPD single points by PySCF 2.15.1, in SMD water unless another continuum is named, on B3LYP-D4's structures, which a learned potential proposed, and with B3LYP-D4's vibrations. Any CCSD(T) is Psi4 1.11's DLPNO, with MP2's correction to the basis limit and ωB97M-V's solvation. The separate reactants are the cluster alone, and the etchant with its waters, each at 1 mol/L but for water, which is pure. Every method's barrier is along the path whose top is the lowest found by ωB97M-V, though it may start from a minimum beside that path, and every method's highest free energy is on that same path, which needn't be the lowest by the other methods. These calculations missed their check against measurements. ωB97M-V's barriers are 13 kJ/mol (17%) off on average for molecules in water, and order 49 of 53 clearly different pairs rightly, but its differences are about as far off as the measured ones are large. Against films' etch rates it's 27 kJ/mol (30%) off for Si, Ge and their compounds, and 44 (54%) too low for metals' oxides. It orders only 24 of 35 clear pairs of films rightly, and wrongly makes nitride faster than silica in dilute HF, and Ge slower than Si in H₂O₂."], "members": [{"member": "Si(OH)₃–OSiH₃", "ωB97M-V": 79.2, "PBE0-D3(BJ)": 79.9, "r²SCAN-D4": 73.5, "LC-ωPBE-D3(BJ)": 80.1, "ωB97M-V in C-PCM": 88.0}, {"member": "Si(OH)₃–OSi(OH)₃", "ωB97M-V": 72.8, "PBE0-D3(BJ)": 72.6, "r²SCAN-D4": 68.5, "LC-ωPBE-D3(BJ)": 77.2, "ωB97M-V in C-PCM": 71.6}], "agreement": {"margin": 4.0, "all methods": {"on_each_member's_sign": {"agree": 2, "disagree": 0}, "on_each_pair's_order": {"agree": 0, "disagree": 0, "too_close_to_tell": 1}}, "PBE0-D3(BJ) against ωB97M-V": {"on_each_member's_sign": {"agree": 2, "disagree": 0}, "on_each_pair's_order": {"agree": 1, "disagree": 0}, "mean_difference": 0.25, "mean_absolute_difference_as_percent_of_the_mean_size": 0.6, "mean_absolute_difference_in_changes_between_members_as_percent_of_their_mean_size": 14.1}, "r²SCAN-D4 against ωB97M-V": {"on_each_member's_sign": {"agree": 2, "disagree": 0}, "on_each_pair's_order": {"agree": 1, "disagree": 0}, "mean_difference": -5.0, "mean_absolute_difference_as_percent_of_the_mean_size": 6.6, "mean_absolute_difference_in_changes_between_members_as_percent_of_their_mean_size": 21.9}, "LC-ωPBE-D3(BJ) against ωB97M-V": {"on_each_member's_sign": {"agree": 2, "disagree": 0}, "on_each_pair's_order": {"agree": 0, "disagree": 0, "too_close_to_tell": 1}, "mean_difference": 2.65, "mean_absolute_difference_as_percent_of_the_mean_size": 3.5, "mean_absolute_difference_in_changes_between_members_as_percent_of_their_mean_size": 54.7}, "ωB97M-V in C-PCM against ωB97M-V": {"on_each_member's_sign": {"agree": 2, "disagree": 0}, "on_each_pair's_order": {"agree": 1, "disagree": 0}, "mean_difference": 3.8, "mean_absolute_difference_as_percent_of_the_mean_size": 6.6, "mean_absolute_difference_in_changes_between_members_as_percent_of_their_mean_size": 156.2}}}, {"quantity": "the free energy of the whole reaction with the neutral reagent, between separate molecules with no explicit water at 25 °C, in kJ/mol", "methods_and_checks": ["Each cluster is a free molecule, whose name gives the bond that breaks after a dash, or as atoms 1 and 2 of its SMILES, and one step's rate isn't a film's etch rate. The functionals' values are def2-TZVPD single points by PySCF 2.15.1, in SMD water unless another continuum is named, on B3LYP-D4's structures, which a learned potential proposed, and with B3LYP-D4's vibrations. Any CCSD(T) is Psi4 1.11's DLPNO, with MP2's correction to the basis limit and ωB97M-V's solvation. The separate reactants are the cluster alone, and the etchant with its waters, each at 1 mol/L but for water, which is pure.", "Against eight measured equilibria, ωB97M-V's net reactions are 28 kJ/mol (109%) too favourable for the four in which HF replaces a borate's OH, and 6 (47%) off on average for the rest."], "members": [{"member": "Si(OH)₃–OSiH₃", "ωB97M-V": 28.0, "PBE0-D3(BJ)": 29.9, "r²SCAN-D4": 28.5, "LC-ωPBE-D3(BJ)": 30.6, "CCSD(T)": 29.7, "ωB97M-V in C-PCM": 28.7}, {"member": "Si(OH)₃–OSi(OH)₃", "ωB97M-V": 23.3, "PBE0-D3(BJ)": 25.1, "r²SCAN-D4": 23.9, "LC-ωPBE-D3(BJ)": 25.9, "CCSD(T)": 24.3, "ωB97M-V in C-PCM": 24.3}], "agreement": {"margin": 4.0, "all methods": {"on_each_member's_sign": {"agree": 2, "disagree": 0}, "on_each_pair's_order": {"agree": 1, "disagree": 0}}, "PBE0-D3(BJ) against ωB97M-V": {"on_each_member's_sign": {"agree": 2, "disagree": 0}, "on_each_pair's_order": {"agree": 1, "disagree": 0}, "mean_difference": 1.85, "mean_absolute_difference_as_percent_of_the_mean_size": 7.2, "mean_absolute_difference_in_changes_between_members_as_percent_of_their_mean_size": 2.1}, "r²SCAN-D4 against ωB97M-V": {"on_each_member's_sign": {"agree": 2, "disagree": 0}, "on_each_pair's_order": {"agree": 1, "disagree": 0}, "mean_difference": 0.55, "mean_absolute_difference_as_percent_of_the_mean_size": 2.1, "mean_absolute_difference_in_changes_between_members_as_percent_of_their_mean_size": 2.1}, "LC-ωPBE-D3(BJ) against ωB97M-V": {"on_each_member's_sign": {"agree": 2, "disagree": 0}, "on_each_pair's_order": {"agree": 1, "disagree": 0}, "mean_difference": 2.6, "mean_absolute_difference_as_percent_of_the_mean_size": 10.1, "mean_absolute_difference_in_changes_between_members_as_percent_of_their_mean_size": 0.0}, "CCSD(T) against ωB97M-V": {"on_each_member's_sign": {"agree": 2, "disagree": 0}, "on_each_pair's_order": {"agree": 1, "disagree": 0}, "mean_difference": 1.35, "mean_absolute_difference_as_percent_of_the_mean_size": 5.3, "mean_absolute_difference_in_changes_between_members_as_percent_of_their_mean_size": 14.9}, "ωB97M-V in C-PCM against ωB97M-V": {"on_each_member's_sign": {"agree": 2, "disagree": 0}, "on_each_pair's_order": {"agree": 1, "disagree": 0}, "mean_difference": 0.85, "mean_absolute_difference_as_percent_of_the_mean_size": 3.3, "mean_absolute_difference_in_changes_between_members_as_percent_of_their_mean_size": 6.4}}}]}